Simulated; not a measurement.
{"formula": "BaV2O5", "space_group": "Pmmn", "property": "effective masses", "method": {"name": "r²SCAN+U without spin–orbit coupling or phonons, as the bare bands' conductivity masses, averaged over each edge's carriers at 300 K", "program": "The DFT code and BoltzTraP2 26.3.1"}, "notes": ["A carrier's mass is the harmonic mean over directions.", "The distance to the next band is the least at one k-point, among the states within 0.1 eV of the edge.", "The moments are held in their order, which a real crystal may have lost at 300 K. Another order, even of nearly the same energy, can halve or double a heavy mass.", "Values are capped at 50 mₑ. A heavier mass is only rough, and the interpolation's noise can make it far too light.", "These masses can depend strongly on the U, and with the same U two codes differed by a quarter in one of our tests. Real carriers in such a crystal may hop as small polarons, which are left out.", "Coordinates of k are in the reciprocal axes of the conventional cell.", "The remaining notes are on the crystal's structure and ground state.", "r²SCAN+U can choose the wrong magnetic order, or give one to a crystal that really has none.", "A U can give moments to a compound with one d electron that really has none, as it does the metal SrVO₃, and VO₂, whose ions really pair."], "caution": "Some of these results are doubtful; see the notes after them.", "structure": {"origin_choice": 2, "cell": {"a": 3.852, "b": 10.876, "c": 5.546}, "sites": [["Ba", "2a", 0.25, 0.25, 0.112], ["V", "4e", 0.25, 0.5947, 0.4026], ["O", "2b", 0.25, 0.75, 0.5597], ["O", "4e", 0.25, 0.0739, 0.506], ["O", "4e", 0.25, 0.6086, 0.1066]], "relaxed_in": "r²SCAN+U (U = 1 eV on V)", "starting_structure": "a guess, made by putting other elements into another crystal's structure, and relaxing or resizing it with learned potentials"}, "values": {"electron_mass_mₑ": 3.1, "electron_masses_by_direction_mₑ": {"along a": 1.1, "along c": 14, "along b": "over 50"}, "electron_density_of_states_mass_mₑ": 7.8, "effective_density_of_conduction_states_at_300_K_per_cm3": 5.5e+20, "conduction_bottom_at": "near k = (0.28, 0, 0)", "distance_to_the_next_conduction_band_of_its_spin_eV": 0.0, "hole_mass_mₑ": 8.8, "hole_masses_by_direction_mₑ": {"along a": 3.2, "along c": 30, "along b": "over 50"}, "hole_density_of_states_mass_mₑ": 14, "effective_density_of_valence_states_at_300_K_per_cm3": 1.4e+21, "valence_top_at": "zone-boundary point k = (0.5, 0, 0)", "distance_to_the_next_valence_band_of_its_spin_eV": 0.0}, "ground_state": {"method": "r²SCAN+U", "program": "dft", "energy_above_hull_meV_per_atom": 37, "magnetic_order": "antiferromagnetic"}, "notes_on_the_results": {"notes": ["Electrons, whose edge lies at a point near k = (0.28, 0, 0): 1.12 mₑ along a, 13.8 along c and 140 along b, with a harmonic mean of 3.07. Their density-of-states mass, with all bands and valleys, is 7.83 mₑ. At the edge's own wavevector, the next band of its spin lies 0.19 eV higher. Among the states within 0.1 eV of the edge, that vertical distance falls to zero.", "Holes, whose edge lies at the zone-boundary point k = (0.5, 0, 0): 3.25 mₑ along a, 29.5 along c and 1400 along b, with a harmonic mean of 8.75. Their density-of-states mass, with all bands and valleys, is 14.3 mₑ. Two bands of one spin meet at the edge.", "The gap of these bands, 1.72 eV, is well under HSE06's, 3.31, but HSE06 can overstate the gaps of such compounds, so either may be the nearer."], "on_the_method": {"known_error": "We have no test on magnets or on bands as narrow as its electrons' and holes', whose masses depend strongly on the functional and the U, and whose real carriers often hop as small polarons."}}, "run_times": {"this_property": ["r²SCAN+U single point with band energies, 6 runs (16 atoms, 180 k-points, spin-polarised): from 12 s (bands at 2 k-points) to 31 s (bands at 320 k-points) on 16 vCPUs (AMD EPYC), summing to 2.5 min.", "BoltzTraP2, band interpolation and Boltzmann transport (16 atoms, 8 bands, 587 irreducible k-points): 6 s on 4 vCPUs (AMD EPYC).", "Together these used 40 vCPU-minutes."]}}